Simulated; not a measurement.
{"material": "amorphous In₇₃Zn₂₇ oxide", "family": "amorphous oxide semiconductors", "design": {"base": "In", "second": "Zn", "second_percent": 27, "third": null, "third_percent": 0, "fourth": null, "fourth_percent": 0}, "nominal_atomic_percent": {"In": 30.87, "O": 57.72, "Zn": 11.42}, "method": "The learned potential PET-MAD-S 1.6 cooled 6 melts of about 97 atoms (starting temperature 3100 to 3300 K) at 69 to 210 K/ps, with its pressure corrected to DFT's, to 45% of their starting temperature, and then to 300 K in a few ps. r²SCAN+rVV10 then relaxed each glass's atoms and volume at 0 K. Springs kept the hot anions from pairing. So fast a quench leaves more disorder than a real glass has, and the composition may really crystallise or unmix. VASP then calculated the cells in r²SCAN+rVV10 at one k-point, without spin. A cell counts as relaxed if no force is over 0.15 eV/Å. A learned potential proposes how the ions follow a strain or a field, and directions in which it slides are pinned. That can leave one cell's modulus a fifth too high. The moduli are Voigt's averages, an upper bound. Neighbours are counted within 1.32 times the cation's usual distance to its three nearest anions, and their means are over the cations. The mean bond length averages each kind of bond's median. The formation energy is from the elements' crystals and molecules, whose runs had their own cutoff and k-meshes, with no correction. The electrons' responses are plain r²SCAN's. ε∞ is from our DFT code, by perturbation theory on a 3×3×3 mesh, with the cells as VASP had relaxed them. The ions' part of κ is VASP's, with Born charges from a finite field at one k-point. The spectrum is VASP's, of independent electrons on a 3×3×3 mesh, with the empty bands raised by HSE06's shift. Tauc's line is fitted where α is 30,000 to 200,000 per cm, and no gap is given where it ends well below the cells' lowest transitions. The index is at 633 nm, from our DFT code's ε∞, with that spectrum's dispersion.", "check_against_measurements": {"summary": "Against measurements on dense films and bulk glasses of oxides and oxynitrides, this method's mean error, and its root-mean-square error in a change, were: density 1% low and 5% (45 cases); Young's modulus 18% low and 21% (29 cases); index 1% high and 3% (34 cases); dielectric constant κ 3% low and 37% (76 cases); Tauc gap 13% low and 23% (31 cases, and 1 with no value). Over amorphous materials of all sorts, they were 1% high and 2% for 50 bond lengths, and 1% high and 13% for 53 coordination numbers. No formation energy or thermal conductivity was compared. Those cases had ε∞ from VASP's finite field at one k-point, so the index and κ with our DFT code's ε∞ haven't been compared with measurements.", "properties": {"density": {"bar": "met", "least_change_taken_as_resolved": "12%"}, "Young's modulus": {"bar": "missed, with an error in a change of 21% (23% among films), against a bar of 11% and 64% for predicting no change", "least_change_taken_as_resolved": "26%"}, "refractive index": {"bar": "missed, with an error in a change of 4.1% among films, against a bar of 3.5% and 19% for predicting no change", "least_change_taken_as_resolved": "7%"}, "dielectric constant κ": {"bar": "missed, with an error in a change of 37% (45% among films), against a bar of 15% and 90% for predicting no change", "least_change_taken_as_resolved": "57%"}, "mean bond length": {"bar": "missed, with an error in a change of 2.7% among films, against a bar of 2% and 22% for predicting no change", "least_change_taken_as_resolved": "4%"}, "mean coordination number": {"bar": "missed, with an error in a change of 13% (15% among films), against a bar of 10% and 69% for predicting no change", "least_change_taken_as_resolved": "17%"}}}, "density_g_per_cm3": {"mean": 6.569, "standard_error": 0.052, "cells": 6}, "youngs_modulus_gpa": {"mean": 99.711, "standard_error": 3.075, "cells": 6}, "refractive_index": {"mean": 2.221, "standard_error": 0.015, "cells": 4}, "static_dielectric_constant": {"mean": 15.046, "standard_error": 0.422, "cells": 4}, "mean_coordination": {"mean": 5.198, "standard_error": 0.029, "cells": 6}, "mean_bond_length_angstrom": {"mean": 2.117, "standard_error": 0.004, "cells": 6}, "formation_energy_ev_per_atom": {"mean": -1.707, "standard_error": 0.006, "cells": 6}, "reuss_lower_bound_on_youngs_modulus_gpa": 84.596, "neighbours": {"In": {"O": {"number": 5.539, "median_distance_angstrom": 2.152}}, "O": {"In": {"number": 2.958, "median_distance_angstrom": 2.152}, "Zn": {"number": 0.852, "median_distance_angstrom": 1.993}}, "Zn": {"O": {"number": 4.284, "median_distance_angstrom": 1.993}}}, "notes_on_the_results": {"remarks": ["2 of the 6 melts showed Bragg peaks at first, and ended amorphous only when cooled again, faster.", "HSE06's highest filled and lowest empty levels at Γ, which may be a defect's, lie 2.00, 1.75, 2.22, 1.98 eV apart in the cells. It puts the six levels on each side of the gap 1.11 eV further apart, on average, than r²SCAN does.", "No Tauc gap is given, since the fitted line ends below the cells' lowest transitions.", "The cells' own indices are 2.233, 2.200, 2.193, 2.257, and those cells' mean density is 6.539 g/cm³.", "These cells' mean spectrum absorbs at the index's wavelength (α is about 1,000 cm⁻¹), so that figure is the real part."]}, "run_times": ["melt and quench on the learned potential PET-MAD-S 1.6, 6 runs (97 to 99 atoms): 2,099 to 8,971 s each on 16 vCPUs (AMD EPYC, Intel Xeon).", "r²SCAN response to a field in our DFT code, 4 runs (97 atoms): 26 to 34 s each on one H100."]}